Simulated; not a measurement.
{"formula": "NiAu2Ga2", "space_group": "P2_1/m", "property": "optical response and colour of a metal", "method": {"name": "r²SCAN", "program": "dft", "known_error": "In our tests on 21 metals, its reflectance near 633 nm missed the measured one by 4 percentage points in the median, but by 19 to 28 in copper, TiN and AuAl₂, and in an earlier test by 38 in VN."}, "notes": ["The spectrum is that of independent particles, without local fields or spin–orbit coupling. The free electrons' damping isn't calculated, but taken as 0.1 eV. The transitions between bands are smeared by 0.1 eV, and their lifetimes, which would smooth peaks and dips, are left out.", "A reflectance is a flat surface's at normal incidence, and the colour is that of its mirror reflection in daylight. They and ε are means over polarisations. The film is free-standing and has that mean ε, and the sunlight is AM1.5G. The sphere is far smaller than the wavelength, and a value for a range is a mean over photon energy.", "r²SCAN puts the filled d bands of Au too high, so any transitions from them begin too low, in a true metal by some tenths of an eV.", "The lowest plasmon is taken as the first energy at which ε₁ rises through zero with an ε₂ under 2, or under 5 if that zero is sharp. The strongest peak of energy loss can lie far higher. Over 8 eV ε₁ often grazes zero, so the plasmon can be many eV wide, and another zero could have counted. Its energy hasn't been tested against measurement."], "structure": {"cell": {"a": 5.861, "b": 3.896, "c": 7.488, "beta": 110.95}, "sites": [["Ni", "2e", 0.019, 0.25, 0.1128], ["Au", "2e", 0.3119, 0.25, 0.4899], ["Au", "2e", 0.3182, 0.25, 0.9096], ["Ga", "2e", 0.7207, 0.25, 0.7912], ["Ga", "2e", 0.8323, 0.25, 0.3446]], "relaxed_in": "r²SCAN", "starting_structure": "a calculated one from the Alexandria database"}, "values": {"unscreened_plasma_energy_of_free_electrons_eV": 5.41, "least_unscreened_plasma_energy_over_polarisations_eV": 4.25, "polarisation_of_plasmon_and_onset": "in the direction in which the crystal conducts best", "lowest_plasmon_eV": 11.93, "interband_onset_eV": null, "reflectance_percent": {"450 nm": 60, "550 nm": 61, "633 nm": 64, "650 nm": 64}, "permittivity_at_633_nm": {"ε1": -8.4, "ε2": 22}, "interband_ε2": {"0.5 eV": 83, "0.75 eV": 67, "1 eV": 39, "1.25 eV": 33, "1.5 eV": 28, "2 eV": 21, "3 eV": 14, "5 eV": 5.8}, "plasmonic_quality_−ε1/ε2_at_633_nm": 0.38, "colour_CIELAB": {"L*": 83, "a*": 0, "b*": 1, "C*": 1}, "sunlight_absorbed_by_an_opaque_piece_percent": 32, "daylight_through_a_10_nm_film_percent": 20, "width_of_hyperbolic_range_eV": 0.0, "absorption_of_a_small_sphere_in_water_um2_per_um3": {"400 to 700 nm": 15, "700 to 1350 nm": 4.0}, "mean_interband_ε2_from_800_to_2500_nm": 47}, "ground_state": {"method": "r²SCAN", "program": "dft", "energy_above_hull_meV_per_atom": 44, "magnetic_order": "none"}, "notes_on_the_results": {"notes": ["The free electrons' plasma energy is 5.41 eV (6.3 along b, 5.4 at 19° from a and 4.2 at 40° from c). The plasmon is given for light polarised in the direction in which the crystal conducts best. With the transitions between bands, the lowest plasmon lies at 11.93 eV, where that polarisation's ε₁ rises through zero and ε₂, with the free electrons' part, is 1.7.", "For light polarised in the direction in which the crystal conducts best, the ε₂ of the transitions between bands is already over 1 at 0.3 eV, the lowest energy that is looked at, so no onset is given. A clear window, in which it stays under 1 just above the plasmon, is looked for only where the plasmon lies under 5 eV.", "At 633 nm, depending on the polarisation, the reflectance runs from 61 to 66%, a contrast of 5 points.", "The absorption of a small sphere of it in water has no strong, clear peak between 0.5 and 5 eV, but rises to 90 μm² per μm³ by 5 eV. The sphere's plasmon needs ε₁ near −3.5 and a small ε₂."]}, "run_times": {"this_property": ["r²SCAN single point with independent-particle optics (10 atoms, 360 k-points, 143 bands, k·p interpolation between the k-points): 2.9 min on 4 vCPUs (AMD EPYC)."]}}